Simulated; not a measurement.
{"formula": "C15H9F5N2O", "space_group": "P-1", "property": "spin–orbit splittings at the band edges", "method": {"name": "r²SCAN with spin–orbit coupling", "program": "dft", "known_error": "In our tests on 11 semiconductors with no atom heavier than tellurium, r²SCAN's split-off energies were typically 5% under the measured ones (in Carrier and Wei, arXiv:cond-mat/0403409), while its gaps are usually too narrow, and its spin splittings have had only one test against measurement (Sakano et al., arXiv:1205.3005)."}, "notes": ["The bands, and so the gap, were made self-consistent with spin–orbit coupling, with no atom moved.", "The crystal has an inversion, which with time reversal keeps every level twofold, so no band's spins are split.", "Coordinates of k are in the reciprocal axes of the conventional cell.", "The remaining notes are on the crystal's structure and ground state.", "In a crystal of molecules, the gap in r²SCAN+rVV10 was typically 35 to 45% narrower than by G₀W₀ in our tests."], "structure": {"cell": {"a": 6.752, "b": 8.872, "c": 10.58, "alpha": 99.31, "beta": 90.76, "gamma": 97.96}, "sites": [["C", "2i", 0.0104, 0.302, 0.4675], ["C", "2i", 0.0373, 0.5651, 0.1978], ["C", "2i", 0.0649, 0.7334, 0.9292], ["C", "2i", 0.0815, 0.9776, 0.6989], ["C", "2i", 0.1008, 0.0577, 0.369], ["C", "2i", 0.1191, 0.3127, 0.1345], ["C", "2i", 0.1478, 0.479, 0.865], ["C", "2i", 0.1504, 0.1976, 0.4525], ["C", "2i", 0.1704, 0.7306, 0.5993], ["C", "2i", 0.1761, 0.4621, 0.2023], ["C", "2i", 0.2008, 0.6294, 0.9278], ["C", "2i", 0.2174, 0.8712, 0.6834], ["C", "2i", 0.3387, 0.2313, 0.5239], ["C", "2i", 0.3667, 0.4981, 0.2727], ["C", "2i", 0.4614, 0.0393, 0.8236], ["H", "2i", 0.0477, 0.4084, 0.5345], ["H", "2i", 0.1173, 0.0868, 0.7622], ["H", "2i", 0.2056, 0.9746, 0.3582], ["H", "2i", 0.2779, 0.6496, 0.5881], ["H", "2i", 0.3602, 0.0617, 0.902], ["H", "2i", 0.3912, 0.9681, 0.1379], ["H", "2i", 0.4398, 0.1441, 0.5125], ["H", "2i", 0.4582, 0.4052, 0.2686], ["H", "2i", 0.4717, 0.1322, 0.7664], ["O", "2i", 0.3977, 0.8928, 0.7455], ["N", "2i", 0.3907, 0.3613, 0.5996], ["N", "2i", 0.4255, 0.6318, 0.3401], ["F", "2i", 0.0814, 0.7128, 0.2504], ["F", "2i", 0.111, 0.8766, 0.9931], ["F", "2i", 0.2455, 0.2092, 0.1288], ["F", "2i", 0.2709, 0.3752, 0.8716], ["F", "2i", 0.3767, 0.6715, 0.9902]], "relaxed_in": "r²SCAN+rVV10", "starting_structure": "a measured one from the Crystallography Open Database"}, "values": {"r²SCAN_gap_without_the_coupling_eV": 2.21, "r²SCAN_gap_with_the_coupling_eV": 2.21, "valence_top_at": "near k = (0, 0.33, 0.42)", "conduction_bottom_at": "near k = (−0.52, 0.21, 0.44)", "valence_spin_splitting_meV": 0, "valence_spin_splitting_coefficient_α_eV_Å": 0, "conduction_spin_splitting_meV": 0, "conduction_spin_splitting_coefficient_α_eV_Å": 0}, "ground_state": {"method": "r²SCAN+rVV10", "program": "dft", "energy_above_hull_meV_per_atom": 407, "magnetic_order": "none"}, "notes_on_the_results": {"notes": ["Without the coupling, neither edge is a threefold level that lies clear of the other bands, so no split-off energy is given.", "The remaining notes are on the crystal's structure and ground state.", "Its volume ends 7% smaller than in the measured structure from which it began. The calculation leaves out thermal and zero-point expansion."]}, "run_times": {"this_property": ["r²SCAN single point, 2 runs (64 atoms): 9 s (18 k-points) and 24 s (72 k-points) on 16 vCPUs (AMD EPYC).", "r²SCAN single point with band energies, 3 runs (64 atoms, 18 k-points): from 19 s (bands at 45 k-points) to 33 s (bands at 107 k-points) on 16 vCPUs (AMD EPYC), summing to 85 s.", "r²SCAN+SOC single point with band energies (64 atoms, 18 k-points, with a search for the band edges over many further k-points): 40 s on 16 vCPUs (Intel Xeon).", "Together these used 42 vCPU-minutes."]}}